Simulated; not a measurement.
{"material": "amorphous SiO₂/largely crystalline HfO₂ with an oxide layer of 75% C and 25% Al", "family": "dipole layers between amorphous silica and largely crystalline hafnia", "design": {"dopant": "C", "codopant": "Al", "share": 25}, "added_cations_1e14_per_cm2": {"Al": 1.81, "C": 5.44}, "method": "Learned potentials made this structure. NEP89 quenched the two films, and PET-MAD relaxed them, and then, with every mass set to 25 u, melted the middle of the stack at 5000 K, held it at 3200 K for 4.5 ps, cooled it to 1400 K in 9 ps and then to 100 K, and relaxed it. r²SCAN at 500 eV (PAW, Γ point, dipole correction) then relaxed it for up to 12 steps, towards 0.12 eV/Å. Atoms tagged 0 stayed where the potentials put them, and those tagged 2 moved as one body. The undoped stacks' and crystalline oxides' values were calculated beforehand in the DFT code, with the same PAW files. A threshold shift is the vacuum step of a blank, which is the same stack with a layer of HfO₂, less this stack's. In trials with C alone, no chain of bonds joined the silica to the hafnia in 12 of 16 cells. The shift of such a cell is that of two separate faces with the oxide between them, and not of a bonded gate stack. About half of the carbon was free CO₂.", "check_against_measurements": "This method missed its check: for six elements, differences between mean shifts were 0.32 V off, where 0.25 was allowed and predicting no change gives 0.44. That supports a large change's direction, and not its size. The other quantities are unchecked. Measured with Al alone, in other stacks: +40 mV for each 10¹⁴/cm² (Suarez-Segovia et al., IEEE Electron Device Letters), and +0.12 V for 0.56 nm of its oxide (Zheng et al., IEEE Transactions on Electron Devices, 2022). No measured shift was compared for C.", "limits": "There is no silicon channel, gate metal or fixed charge, and the layer was put at the interface by hand. The potentials have no explicit long-range electrostatics. PET-MAD's energies favour large dipoles more than r²SCAN's do, so it probably exaggerates differences between layers. The slab's free faces can set its gap. The melt's height is fixed by an assumed volume for each oxide, which the added thickness mostly repeats.", "note": "This is one small glass. Its step scatters from glass to glass by 0.6 to 1.2 V, depending on the layer, so only the mean of many is a prediction. A state's shares are as the DFT code divides it among the atoms, and another division would give other shares.", "zero_of_the_shifts": "The blank only adds HfO₂ to HfO₂, which should shift nothing, yet its vacuum step lies 0.26 ± 0.05 V from that of the stack with no layer, for an unknown cause. So the zero of these shifts is unsure by about that much, and those from the blank were mostly more negative than the measured ones.", "threshold_shift_of_all_cells_V": {"mean": -0.354, "standard_error": 0.119, "cells": 121, "mean_from_the_stack_with_no_layer": -0.088}, "r2SCAN": {"vacuum_step_hafnia_less_silica_eV": 0.953, "slab_gap_eV": 2.676, "highest_filled_state_shares": {"Si": 0.0, "O": 0.95, "Hf": 0.05, "Al": 0.0, "C": 0.0}, "lowest_empty_state_shares": {"Si": 0.34, "O": 0.59, "Hf": 0.0, "Al": 0.0, "C": 0.07}, "threshold_shift_V": -1.914, "largest_force_left_eV_per_angstrom": 1.832, "dopants": {"Al": {"effective_coordination_number": 4.36, "oxygen_bond_angstrom": 1.807, "share_of_its_oxygens_on_Si": 0.11, "share_of_its_oxygens_on_Hf": 0.67}, "C": {"effective_coordination_number": 2.31, "oxygen_bond_angstrom": 1.208, "share_of_its_oxygens_on_Si": 0.0, "share_of_its_oxygens_on_Hf": 0.29}}, "Si_O_Si_bridges": 47, "oxygens_on_one_Si": 1, "O_O_bonds": 0}, "structure_from_the_learned_potentials": {"cell_angstrom": [10.5, 10.5, 30.0], "elements": "Si O Si O O Si Si O Si O O O O Si O Si O O O O Si O Si O O Si Si Si O O O O Si O O Si O O O Si O O O Si O Si O O O O O O O Si Si O O O O O O O Si Si Si O Si O O Si O O Hf Hf Hf Hf Hf O O O Hf Hf O Hf Hf O O O O O O Hf O O O O O O Hf Hf O Hf O O O O O O Hf O O O Hf O Hf O Hf Hf O O O O O Hf O Hf O O O O O Hf Hf O Hf Hf O O O O O O O O Al C O C O O O C O O O O C C O O O O C O Al O O", "tags": "11110010100100000000010111100001010100101010001010110011000111111111001122212222211122112112121211111212111212122212112122121212122112212111212211111111111111111111111", "positions_angstrom": [[7.058, 4.775, 9.104], [4.936, 2.092, 14.784], [1.19, 1.17, 12.771], [1.106, 10.002, 12.709], [0.617, 8.298, 5.814], [5.634, 7.336, 8.494], [5.347, 4.574, 11.414], [6.863, 6.361, 8.944], [10.278, 9.296, 12.074], [8.092, 10.269, 7.89], [0.619, 5.64, 5.95], [4.971, 7.921, 9.832], [3.835, 1.949, 5.324], [0.667, 4.243, 6.78], [4.625, 6.351, 7.668], [8.202, 0.136, 6.296], [4.425, 3.103, 7.565], [7.179, 9.641, 5.484], [0.771, 4.534, 8.378], [8.822, 2.155, 8.524], [4.677, 1.736, 8.403], [5.603, 4.353, 9.871], [8.435, 2.931, 7.157], [2.389, 8.615, 9.665], [6.617, 4.567, 12.339], [2.746, 6.0, 11.599], [3.152, 0.922, 10.774], [1.352, 7.004, 6.41], [7.817, 1.752, 6.173], [5.42, 7.312, 5.322], [9.778, 3.491, 6.457], [10.458, 9.339, 10.434], [3.579, 0.453, 5.966], [8.241, 2.585, 12.295], [2.006, 3.444, 6.347], [3.698, 8.548, 10.611], [9.753, 10.49, 5.815], [1.272, 7.04, 8.043], [3.374, 7.476, 11.805], [5.799, 8.831, 5.888], [3.998, 10.054, 11.108], [2.869, 7.014, 5.861], [2.639, 1.607, 12.132], [7.788, 0.97, 8.938], [6.238, 1.427, 8.727], [0.658, 9.84, 6.312], [8.143, 4.349, 10.224], [2.009, 0.063, 5.757], [10.451, 6.248, 10.272], [0.725, 9.852, 7.92], [8.092, 0.735, 10.481], [9.028, 10.248, 12.546], [3.978, 0.544, 7.544], [3.627, 3.347, 6.169], [10.381, 6.245, 11.906], [1.868, 0.608, 9.847], [5.976, 8.555, 7.481], [4.214, 4.76, 5.57], [7.401, 4.099, 7.68], [1.376, 5.791, 12.419], [10.054, 7.73, 12.461], [4.06, 1.935, 9.902], [8.17, 4.126, 11.84], [1.103, 5.899, 9.178], [8.958, 1.196, 11.777], [3.946, 4.915, 12.014], [1.191, 9.704, 9.442], [9.27, 5.158, 12.416], [4.566, 9.791, 5.406], [4.319, 6.324, 6.066], [0.016, 1.658, 11.698], [2.479, 5.7, 10.03], [6.862, 4.372, 23.146], [9.449, 2.619, 24.245], [4.199, 9.622, 24.237], [2.528, 4.38, 19.35], [9.451, 9.619, 24.242], [8.302, 0.873, 24.67], [5.453, 6.12, 22.662], [2.731, 6.121, 22.857], [1.615, 4.372, 23.149], [5.188, 6.064, 20.528], [7.985, 4.843, 17.738], [10.32, 2.514, 20.6], [9.448, 6.118, 24.244], [5.493, 4.375, 24.621], [9.31, 7.807, 20.631], [9.36, 4.331, 20.377], [0.243, 7.874, 24.611], [4.148, 7.888, 20.711], [9.366, 9.333, 15.796], [1.616, 7.873, 23.141], [1.096, 2.791, 19.038], [8.301, 4.372, 24.673], [8.117, 6.914, 18.456], [0.242, 4.368, 24.618], [9.152, 9.554, 18.82], [1.361, 0.983, 21.009], [2.595, 8.014, 19.184], [2.64, 0.97, 19.37], [3.648, 2.693, 19.003], [6.864, 7.867, 23.142], [1.522, 7.972, 17.476], [2.728, 2.624, 22.861], [4.077, 0.917, 20.778], [1.372, 4.476, 21.061], [3.454, 6.173, 19.002], [0.204, 2.614, 22.663], [5.276, 2.716, 20.484], [7.983, 6.118, 22.851], [6.667, 7.779, 20.934], [5.45, 2.63, 22.661], [6.866, 0.872, 23.143], [2.728, 9.623, 22.849], [10.388, 9.579, 20.597], [5.492, 0.874, 24.61], [7.717, 0.883, 19.356], [5.167, 9.628, 20.528], [8.302, 7.865, 24.67], [9.245, 0.768, 20.843], [7.978, 2.624, 22.856], [3.052, 7.876, 24.668], [3.716, 9.72, 18.977], [4.199, 2.624, 24.247], [1.351, 7.792, 20.842], [1.613, 0.872, 23.143], [1.218, 9.844, 19.159], [3.052, 0.87, 24.668], [3.15, 5.251, 14.845], [0.201, 9.623, 22.657], [5.493, 7.872, 24.614], [0.193, 9.401, 17.329], [9.85, 3.955, 18.013], [3.052, 4.375, 24.678], [4.2, 6.123, 24.247], [10.39, 6.007, 20.58], [5.451, 9.618, 22.654], [6.674, 9.582, 19.151], [0.64, 5.467, 18.764], [6.472, 4.392, 21.055], [0.208, 6.117, 22.664], [9.141, 2.249, 18.797], [0.242, 0.867, 24.617], [7.975, 9.619, 22.86], [7.854, 8.263, 19.61], [5.754, 8.344, 13.784], [6.374, 2.221, 18.922], [4.642, 1.448, 15.706], [2.684, 4.325, 16.912], [6.467, 8.24, 12.868], [9.038, 1.016, 15.369], [8.502, 10.321, 15.489], [0.968, 0.598, 16.817], [10.388, 3.3, 16.324], [6.606, 0.883, 21.067], [4.008, 4.413, 20.757], [8.662, 6.226, 15.269], [7.417, 5.833, 18.309], [9.781, 6.253, 15.572], [6.207, 5.805, 18.692], [7.313, 10.113, 15.354], [7.549, 6.177, 14.956], [2.915, 4.807, 15.88], [4.308, 0.829, 16.625], [0.154, 1.692, 15.702], [1.032, 1.794, 14.197], [4.989, 8.402, 14.649]]}, "structure_after_r2SCAN": {"cell_angstrom": [10.5, 10.5, 30.0], "elements": "Si O Si O O Si Si O Si O O O O Si O Si O O O O Si O Si O O Si Si Si O O O O Si O O Si O O O Si O O O Si O Si O O O O O O O Si Si O O O O O O O Si Si Si O Si O O Si O O Hf Hf Hf Hf Hf O O O Hf Hf O Hf Hf O O O O O O Hf O O O O O O Hf Hf O Hf O O O O O O Hf O O O Hf O Hf O Hf Hf O O O O O Hf O Hf O O O O O Hf Hf O Hf Hf O O O O O O O O Al C O C O O O C O O O O C C O O O O C O Al O O", "tags": "11110010100100000000010111100001010100101010001010110011000111111111001122212222211122112112121211111212111212122212112122121212122112212111212211111111111111111111111", "positions_angstrom": [[7.106, 4.779, 9.13], [5.397, 2.666, 12.591], [1.179, 1.233, 12.831], [1.112, 10.062, 12.763], [0.617, 8.298, 5.814], [5.634, 7.336, 8.494], [5.477, 4.532, 11.513], [6.863, 6.361, 8.944], [10.353, 9.291, 12.072], [8.092, 10.269, 7.89], [0.619, 5.64, 5.95], [5.015, 7.952, 9.829], [3.835, 1.949, 5.324], [0.667, 4.243, 6.78], [4.625, 6.351, 7.668], [8.202, 0.136, 6.296], [4.425, 3.103, 7.565], [7.179, 9.641, 5.484], [0.771, 4.534, 8.378], [8.822, 2.155, 8.524], [4.677, 1.736, 8.403], [5.712, 4.272, 9.959], [8.435, 2.931, 7.157], [2.49, 8.666, 9.562], [6.829, 4.866, 12.303], [2.835, 5.994, 11.571], [3.131, 0.952, 10.787], [1.352, 7.004, 6.41], [7.817, 1.752, 6.173], [5.42, 7.312, 5.322], [9.778, 3.491, 6.457], [10.57, 9.273, 10.44], [3.579, 0.453, 5.966], [8.204, 2.634, 12.165], [2.006, 3.444, 6.347], [3.735, 8.585, 10.59], [9.753, 10.49, 5.815], [1.272, 7.04, 8.043], [3.327, 7.518, 11.748], [5.799, 8.831, 5.888], [3.979, 10.089, 11.12], [2.869, 7.014, 5.861], [2.623, 1.647, 12.139], [7.788, 0.97, 8.938], [6.238, 1.427, 8.727], [0.658, 9.84, 6.312], [8.285, 4.443, 10.179], [2.009, 0.063, 5.757], [10.556, 6.271, 10.306], [0.725, 9.852, 7.92], [8.104, 0.734, 10.464], [9.043, 10.182, 12.411], [3.978, 0.544, 7.544], [3.627, 3.347, 6.169], [10.518, 6.245, 11.945], [1.851, 0.633, 9.852], [5.976, 8.555, 7.481], [4.214, 4.76, 5.57], [7.401, 4.099, 7.68], [1.498, 5.735, 12.419], [10.205, 7.725, 12.502], [4.045, 1.94, 9.886], [8.288, 4.196, 11.806], [1.158, 5.889, 9.185], [8.938, 1.2, 11.791], [4.073, 4.995, 12.018], [1.244, 9.704, 9.427], [9.439, 5.134, 12.428], [4.566, 9.791, 5.406], [4.319, 6.324, 6.066], [-0.006, 1.675, 11.749], [2.553, 5.671, 9.999], [5.874, 4.519, 22.756], [8.461, 2.766, 23.854], [3.21, 9.768, 23.847], [1.586, 4.542, 18.995], [8.463, 9.765, 23.852], [7.314, 1.019, 24.28], [4.464, 6.266, 22.271], [1.743, 6.268, 22.467], [0.627, 4.519, 22.758], [4.256, 6.208, 20.132], [7.106, 5.028, 17.229], [9.345, 2.635, 20.22], [8.46, 6.264, 23.854], [4.505, 4.521, 24.231], [8.307, 7.933, 20.208], [8.417, 4.469, 19.907], [-0.746, 8.02, 24.22], [3.18, 8.079, 20.341], [8.696, 9.708, 15.388], [0.627, 8.019, 22.751], [0.129, 2.983, 18.676], [7.313, 4.519, 24.282], [7.101, 7.095, 17.972], [-0.746, 4.514, 24.228], [8.226, 9.686, 18.392], [0.367, 1.166, 20.601], [1.676, 8.171, 18.867], [1.629, 1.135, 18.931], [2.676, 2.857, 18.572], [5.876, 8.013, 22.752], [0.61, 8.153, 17.092], [1.74, 2.77, 22.471], [3.076, 1.085, 20.347], [0.401, 4.638, 20.683], [2.54, 6.341, 18.645], [-0.784, 2.761, 22.272], [4.298, 2.856, 20.081], [6.995, 6.264, 22.46], [5.697, 7.907, 20.496], [4.461, 2.776, 22.271], [5.877, 1.018, 22.753], [1.74, 9.769, 22.459], [9.369, 9.69, 20.241], [4.503, 1.02, 24.219], [6.752, 1.042, 18.943], [4.192, 9.83, 20.12], [7.314, 8.011, 24.28], [8.249, 0.908, 20.446], [6.989, 2.77, 22.466], [2.064, 8.022, 24.278], [2.758, 9.892, 18.54], [3.211, 2.77, 23.857], [0.362, 7.896, 20.483], [0.624, 1.018, 22.753], [0.276, 9.905, 18.891], [2.064, 1.017, 24.278], [2.76, 6.288, 14.975], [-0.788, 9.77, 22.267], [4.504, 8.019, 24.224], [-0.624, 9.622, 17.035], [8.96, 4.115, 17.65], [2.063, 4.522, 24.288], [3.212, 6.269, 23.856], [9.428, 6.152, 20.208], [4.463, 9.764, 22.264], [5.712, 9.75, 18.733], [-0.297, 5.651, 18.387], [5.507, 4.543, 20.654], [-0.781, 6.264, 22.274], [8.21, 2.363, 18.337], [-0.746, 1.013, 24.226], [6.986, 9.766, 22.47], [6.868, 8.419, 19.174], [5.338, 8.613, 13.781], [5.407, 2.37, 18.521], [5.067, 2.041, 13.53], [1.893, 4.749, 16.528], [5.814, 8.393, 12.724], [8.859, 1.317, 14.633], [8.115, 10.73, 14.746], [0.332, 0.858, 16.771], [9.709, 3.516, 15.999], [5.617, 1.027, 20.662], [3.05, 4.564, 20.372], [8.083, 6.583, 15.094], [6.472, 5.969, 17.84], [9.195, 6.469, 15.417], [5.287, 5.854, 18.269], [6.989, 10.666, 14.224], [6.984, 6.661, 14.731], [2.32, 5.555, 15.774], [4.702, 1.504, 14.478], [-0.19, 1.962, 15.496], [1.042, 1.934, 14.221], [4.823, 8.807, 14.809]]}, "run_times": ["melt and quench of 2 cells with the learned potential PET-MAD, 64 runs (167 atoms): 2,160 to 5,905 s each on 4 vCPUs (AMD EPYC, Intel Xeon).", "r²SCAN relaxation, 125 runs (167 atoms): 148 to 845 s each on 16 vCPUs (AMD EPYC, Intel Xeon).", "HSE06 single point, 4 runs (167 atoms): 375 to 515 s each on 16 vCPUs (AMD EPYC)."]}